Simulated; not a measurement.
{"material": "amorphous SiO₂/largely crystalline HfO₂ with an oxide layer of 50% Al and 50% Be, at 3.6×10¹⁴ cations/cm²", "family": "thinner and thicker dipole layers between amorphous silica and largely crystalline hafnia", "design": {"dopant": "Be", "codopant": "Al", "share": 50, "cations": 4}, "added_cations_1e14_per_cm2": {"Al": 1.81, "Be": 1.81}, "method": "Learned potentials made this structure. NEP89 quenched the two films, and PET-MAD relaxed them, and then, with every mass set to 25 u, melted the middle of the stack at 5000 K, held it at 3200 K for 4.5 ps, cooled it to 1400 K in 9 ps and then to 100 K, and relaxed it. r²SCAN at 500 eV (PAW, Γ point, dipole correction) then relaxed it for up to 12 steps, towards 0.12 eV/Å. Atoms tagged 0 stayed where the potentials put them, and those tagged 2 moved as one body. The undoped stacks' and crystalline oxides' values were calculated beforehand in the DFT code, with the same PAW files. A threshold shift is the vacuum step of a blank, which is the same stack with a layer of HfO₂, less this stack's. The blank's layer has as many cations as this one. What HSE06 adds to the blank is taken from a blank with eight. No cell was tested for whether bonds still join the silica to the hafnia.", "check_against_measurements": "At this dose the method failed its check. With La, Al and Y, mean shifts from the blank were 0.165 V off, where predicting no shift gives 0.166, though the three came out in the measured order. From the stack with no layer, which wasn't the check's zero, they were 0.05 V off. The measured values were interpolated or scaled from other doses, and the other elements and quantities are unchecked at this one. Measured with Al alone, in other stacks: +40 mV for each 10¹⁴/cm² (Suarez-Segovia et al., IEEE Electron Device Letters), and +0.12 V for 0.56 nm of its oxide (Zheng et al., IEEE Transactions on Electron Devices, 2022). No measured shift was compared for Be.", "limits": "There is no silicon channel, gate metal or fixed charge, and the layer was put at the interface by hand. The potentials have no explicit long-range electrostatics. PET-MAD's energies favour large dipoles more than r²SCAN's do, so it probably exaggerates differences between layers. The slab's free faces can set its gap. The melt's height is fixed by an assumed volume for each oxide, which the added thickness mostly repeats.", "note": "This is one small glass. Its step scatters from glass to glass by 0.6 to 1.2 V, depending on the layer, so only the mean of many is a prediction. A state's shares are as the DFT code divides it among the atoms, and another division would give other shares.", "zero_of_the_shifts": "The blank only adds HfO₂ to HfO₂, which should shift nothing, yet its vacuum step lies 0.21 ± 0.05 V from that of the stack with no layer, for an unknown cause. So the zero of these shifts is unsure by about that much, and those from the blank were mostly more negative than the measured ones.", "threshold_shift_of_all_cells_V": {"mean": 0.135, "standard_error": 0.071, "cells": 126, "mean_from_the_stack_with_no_layer": 0.341}, "r2SCAN": {"vacuum_step_hafnia_less_silica_eV": -1.179, "slab_gap_eV": 3.815, "highest_filled_state_shares": {"O": 0.96, "Si": 0.0, "Hf": 0.04, "Be": 0.0, "Al": 0.0}, "lowest_empty_state_shares": {"O": 0.4, "Si": 0.0, "Hf": 0.6, "Be": 0.0, "Al": 0.0}, "threshold_shift_V": -1.068, "largest_force_left_eV_per_angstrom": 0.81, "dopants": {"Al": {"effective_coordination_number": 3.92, "oxygen_bond_angstrom": 1.756, "share_of_its_oxygens_on_Si": 0.75, "share_of_its_oxygens_on_Hf": 0.5}, "Be": {"effective_coordination_number": 3.51, "oxygen_bond_angstrom": 1.645, "share_of_its_oxygens_on_Si": 0.5, "share_of_its_oxygens_on_Hf": 0.75}}, "Si_O_Si_bridges": 37, "oxygens_on_one_Si": 22, "O_O_bonds": 0}, "structure_from_the_learned_potentials": {"cell_angstrom": [10.5, 10.5, 28.0], "elements": "O O O O Si Si O Si Si Si Si O O Si O O O O Si O O O Si O O O Si Si O Si Si Si Si O O O O Si O O O Si O Si O O O O Si O O O O O O Si Si O Si O O O O O Si O O O O Si O O Hf O O O O O O O O O O O O O O Hf O Hf O Hf O O Hf O O O O O Hf Hf O Hf O O O O O Hf O Hf Hf Hf O Hf O Hf O Hf O O O O O O Hf Hf Hf O Hf O O O Hf Hf Hf O O O O Hf Hf O Be O Al Be O O O Al O", "tags": "111001101011111101001001001001000101011101111011100000110100111010100101112111121122211222112212121121212222222112221212121211122212112121121112111111111", "positions_angstrom": [[0.656, 4.028, 13.701], [5.434, 6.292, 18.611], [1.389, 3.274, 11.108], [1.158, 9.436, 7.549], [10.282, 9.322, 8.356], [7.942, 7.289, 15.352], [0.619, 6.888, 14.92], [3.871, 9.848, 6.864], [1.723, 3.259, 12.704], [7.702, 5.45, 6.815], [4.091, 0.151, 9.72], [4.186, 6.622, 11.179], [2.224, 8.125, 10.465], [7.575, 0.747, 18.355], [5.372, 10.304, 15.626], [8.918, 5.036, 12.061], [6.388, 6.367, 6.616], [3.152, 10.438, 14.221], [8.786, 3.986, 9.208], [4.925, 8.612, 6.694], [10.257, 4.54, 9.569], [4.45, 1.598, 9.185], [5.206, 7.167, 7.377], [9.58, 1.638, 14.426], [5.641, 7.363, 8.942], [8.546, 9.056, 5.776], [2.66, 6.989, 11.548], [4.771, 2.083, 7.672], [7.656, 3.997, 6.081], [1.59, 9.577, 10.708], [1.164, 9.407, 5.938], [3.706, 4.853, 8.272], [9.131, 0.048, 6.179], [4.864, 4.894, 9.411], [3.899, 6.18, 7.336], [7.787, 3.587, 10.427], [9.299, 10.493, 7.808], [7.441, 4.729, 11.558], [7.531, 1.047, 12.345], [7.939, 10.373, 14.62], [9.624, 7.906, 7.895], [1.699, 0.176, 13.586], [1.259, 9.79, 12.292], [8.051, 1.347, 13.892], [5.49, 10.294, 10.494], [0.422, 7.996, 5.53], [2.739, 0.219, 10.612], [5.643, 9.818, 12.938], [5.371, 6.274, 10.128], [3.931, 3.467, 7.44], [6.352, 2.299, 7.54], [4.395, 0.877, 6.629], [0.125, 0.099, 5.472], [2.744, 9.601, 5.679], [7.073, 2.509, 14.528], [3.979, 0.62, 15.426], [9.46, 7.758, 6.26], [1.551, 1.746, 13.324], [7.792, 2.586, 6.886], [8.871, 6.288, 6.039], [6.752, 6.033, 10.893], [6.487, 4.341, 12.8], [10.188, 7.567, 12.62], [8.246, 1.367, 5.896], [5.979, 0.48, 11.924], [8.867, 2.793, 8.097], [5.055, 1.776, 12.18], [2.251, 5.004, 8.971], [7.91, 5.144, 8.421], [1.239, 4.63, 10.193], [3.472, 9.816, 8.452], [0.194, 9.643, 9.891], [0.34, 2.946, 15.634], [8.04, 2.293, 18.941], [1.376, 9.386, 22.525], [2.757, 9.334, 18.906], [4.103, 2.202, 15.146], [6.808, 7.914, 14.472], [2.804, 5.843, 18.924], [6.618, 5.888, 22.528], [2.542, 7.482, 16.81], [5.15, 4.411, 15.22], [1.69, 7.636, 20.708], [9.433, 9.391, 22.475], [9.43, 5.895, 22.483], [2.404, 2.266, 18.86], [7.235, 6.614, 16.636], [5.471, 0.638, 22.096], [4.22, 4.146, 20.515], [8.062, 5.892, 21.006], [6.035, 0.863, 17.977], [3.725, 7.627, 18.348], [4.22, 0.639, 20.51], [6.946, 4.14, 20.712], [9.05, 4.169, 18.154], [6.945, 0.64, 20.712], [0.203, 5.634, 17.795], [4.176, 5.898, 22.473], [5.379, 8.7, 17.764], [3.491, 0.333, 16.956], [5.474, 4.14, 22.1], [1.826, 0.44, 18.08], [6.944, 7.64, 20.714], [5.553, 4.359, 18.719], [1.694, 0.638, 20.708], [9.473, 0.64, 20.522], [9.432, 2.39, 22.477], [6.619, 9.39, 22.528], [1.691, 4.142, 20.702], [2.808, 9.388, 20.992], [4.177, 9.391, 22.465], [9.76, 10.302, 15.916], [1.98, 4.137, 18.11], [0.228, 0.638, 22.103], [9.472, 4.142, 20.523], [5.47, 7.639, 22.1], [3.182, 3.872, 12.922], [0.228, 4.139, 22.104], [4.101, 3.838, 17.592], [0.226, 7.637, 22.106], [6.981, 4.014, 17.368], [1.375, 5.885, 22.526], [8.407, 5.926, 14.558], [1.375, 2.392, 22.519], [9.114, 8.241, 15.984], [2.147, 3.834, 16.108], [4.947, 3.244, 13.456], [2.811, 5.89, 20.995], [8.06, 9.39, 21.004], [4.178, 2.391, 22.464], [10.08, 5.814, 13.366], [6.619, 2.39, 22.524], [8.613, 0.753, 17.116], [0.442, 9.393, 17.414], [8.063, 2.39, 21.002], [7.02, 7.616, 18.382], [2.81, 2.391, 20.99], [0.908, 1.12, 16.293], [0.745, 9.698, 14.525], [9.473, 7.637, 20.522], [8.079, 5.871, 18.943], [0.608, 7.364, 16.843], [7.154, 4.365, 15.396], [4.22, 7.638, 20.512], [3.881, 3.632, 16.018], [0.213, 3.096, 17.795], [6.386, 9.54, 14.418], [5.22, 10.253, 17.322], [2.5, 7.496, 13.043], [1.522, 5.776, 11.335], [7.784, 9.55, 18.837], [0.98, 8.146, 13.614], [9.127, 3.944, 16.057]]}, "structure_after_r2SCAN": {"cell_angstrom": [10.5, 10.5, 28.0], "elements": "O O O O Si Si O Si Si Si Si O O Si O O O O Si O O O Si O O O Si Si O Si Si Si Si O O O O Si O O O Si O Si O O O O Si O O O O O O Si Si O Si O O O O O Si O O O O Si O O Hf O O O O O O O O O O O O O O Hf O Hf O Hf O O Hf O O O O O Hf Hf O Hf O O O O O Hf O Hf Hf Hf O Hf O Hf O Hf O O O O O O Hf Hf Hf O Hf O O O Hf Hf Hf O O O O Hf Hf O Be O Al Be O O O Al O", "tags": "111001101011111101001001001001000101011101111011100000110100111010100101112111121122211222112212121121212222222112221212121211122212112121121112111111111", "positions_angstrom": [[0.359, 3.852, 13.884], [4.946, 5.802, 18.942], [1.21, 3.284, 11.261], [1.158, 9.436, 7.549], [10.282, 9.322, 8.356], [7.565, 7.069, 15.766], [0.315, 6.625, 15.05], [3.871, 9.848, 6.864], [1.434, 3.089, 12.873], [7.702, 5.45, 6.815], [3.962, 0.186, 9.739], [4.181, 6.706, 11.218], [2.218, 8.195, 10.535], [7.164, 0.274, 18.657], [4.948, 9.941, 15.768], [8.262, 4.484, 12.685], [6.388, 6.367, 6.616], [2.702, 10.218, 14.472], [8.786, 3.986, 9.208], [4.925, 8.612, 6.694], [10.236, 4.568, 9.641], [4.45, 1.598, 9.185], [5.206, 7.167, 7.377], [9.246, 1.404, 14.672], [5.641, 7.363, 8.942], [8.546, 9.056, 5.776], [2.633, 7.023, 11.588], [4.771, 2.083, 7.672], [7.656, 3.997, 6.081], [1.497, 9.604, 10.741], [1.164, 9.407, 5.938], [3.706, 4.853, 8.272], [9.131, 0.048, 6.179], [4.841, 4.916, 9.426], [3.899, 6.18, 7.336], [7.814, 3.528, 10.4], [9.299, 10.493, 7.808], [7.093, 4.419, 11.566], [7.213, 0.869, 12.53], [7.527, 10.221, 14.848], [9.624, 7.906, 7.895], [1.322, -0.026, 13.694], [1.06, 9.758, 12.284], [7.732, 1.162, 14.064], [5.236, 10.268, 10.654], [0.422, 7.996, 5.53], [2.562, 0.305, 10.547], [5.683, 9.249, 12.937], [5.351, 6.288, 10.166], [3.931, 3.467, 7.44], [6.352, 2.299, 7.54], [4.395, 0.877, 6.629], [0.125, 0.099, 5.472], [2.744, 9.601, 5.679], [6.806, 2.427, 14.597], [3.596, 0.323, 15.662], [9.46, 7.758, 6.26], [1.164, 1.574, 13.5], [7.792, 2.586, 6.886], [8.871, 6.288, 6.039], [6.688, 5.89, 10.984], [5.751, 3.774, 12.224], [9.964, 7.088, 12.686], [8.246, 1.367, 5.896], [5.713, 0.146, 12.174], [8.867, 2.793, 8.097], [4.639, 1.155, 12.855], [2.251, 5.004, 8.971], [7.91, 5.144, 8.421], [1.245, 4.622, 10.24], [3.472, 9.816, 8.452], [0.121, 9.605, 9.9], [0.111, 2.716, 15.854], [7.5, 1.794, 19.303], [0.91, 8.899, 22.904], [2.314, 8.864, 19.244], [3.812, 1.9, 15.484], [6.29, 7.671, 15.101], [2.295, 5.375, 19.274], [6.152, 5.4, 22.907], [2.121, 7.002, 17.137], [4.899, 4.121, 15.435], [1.224, 7.148, 21.087], [8.968, 8.904, 22.854], [8.964, 5.408, 22.862], [2.074, 1.76, 19.194], [7.08, 6.295, 17.099], [5.005, 0.151, 22.476], [3.755, 3.658, 20.894], [7.597, 5.404, 21.385], [5.653, 0.313, 18.162], [3.254, 7.142, 18.687], [3.754, 0.151, 20.889], [6.48, 3.653, 21.091], [8.775, 3.982, 18.393], [6.479, 0.152, 21.091], [-0.583, 5.57, 17.992], [3.71, 5.411, 22.852], [4.912, 8.213, 18.043], [3.106, -0.105, 17.18], [5.009, 3.652, 22.479], [1.521, -0.036, 18.299], [6.479, 7.153, 21.094], [5.383, 3.902, 19.111], [1.228, 0.151, 21.087], [9.007, 0.152, 20.901], [8.966, 1.902, 22.856], [6.153, 8.903, 22.907], [1.225, 3.655, 21.081], [2.342, 8.9, 21.371], [3.712, 8.903, 22.844], [9.407, 10.091, 16.063], [1.864, 3.592, 18.443], [-0.238, 0.15, 22.482], [9.006, 3.655, 20.902], [5.004, 7.152, 22.48], [2.899, 3.589, 13.212], [-0.237, 3.651, 22.483], [3.917, 3.378, 17.924], [-0.24, 7.149, 22.485], [6.709, 3.632, 17.632], [0.909, 5.397, 22.905], [7.99, 5.754, 14.895], [0.909, 1.904, 22.898], [8.806, 8.046, 16.114], [1.924, 3.543, 16.398], [4.678, 2.937, 13.654], [2.345, 5.402, 21.374], [7.595, 8.902, 21.383], [3.712, 1.903, 22.843], [9.613, 5.499, 13.661], [6.153, 1.902, 22.903], [8.29, 0.249, 17.484], [0.153, 9.097, 17.517], [7.597, 1.902, 21.382], [6.516, 7.188, 18.804], [2.344, 1.904, 21.369], [0.553, 0.874, 16.517], [0.298, 9.432, 14.492], [9.007, 7.149, 20.901], [7.429, 5.324, 19.377], [0.18, 7.091, 16.985], [6.872, 4.121, 15.744], [3.754, 7.151, 20.891], [3.665, 3.287, 16.301], [-0.037, 2.935, 18.056], [6.042, 9.254, 14.597], [4.821, 9.74, 17.497], [2.31, 7.461, 13.095], [1.611, 5.771, 11.3], [7.332, 9.076, 19.199], [0.708, 7.803, 13.699], [8.86, 3.65, 16.263]]}, "run_times": ["melt and quench of 2 cells with the learned potential PET-MAD, 64 runs (153 atoms): 2,022 to 5,559 s each on 4 vCPUs (AMD EPYC, Intel Xeon).", "r²SCAN relaxation, 128 runs (153 atoms): 87 to 717 s each on 16 vCPUs (AMD EPYC, Intel Xeon).", "HSE06 single point, 4 runs (153 atoms): 352 to 826 s each on 16 vCPUs (AMD EPYC, Intel Xeon)."]}